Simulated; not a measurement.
{"formula": "Lu0.5Y0.5VO3", "space_group": "Pnma", "property": "random alloy", "of": {"alloy": "Lu1-xYxVO3", "x": 0.5}, "method": {"name": "r²SCAN+U (U = 1 eV on V) on a special quasirandom cell of 80 atoms, at 0 K and without the entropy of mixing; the gap is HSE06's without spin–orbit coupling, from that cell's highest filled level to its lowest empty one", "program": "The DFT code, and icet 4.0 for the arrangement", "known_error": "In our tests on seven magnetic oxides of Ti or V, HSE06's gap was 0.9 to 2.2 eV wider than the measured one."}, "notes": ["The gap is that of one small arrangement, whose outermost levels may lie on a few atoms, so it can differ in a larger cell.", "r²SCAN+U can choose the wrong magnetic order for an end member, or give one to a crystal that really has none."], "structure": {"cell": {"a": 5.66, "b": 7.507, "c": 5.234}, "sites": [[{"Lu": 0.5, "Y": 0.5}, "4c", 0.0724, 0.25, 0.4795], ["V", "4a", 0, 0, 0], ["O", "4c", 0.4527, 0.25, 0.6198], ["O", "8d", 0.1878, 0.5594, 0.6932]], "relaxed_in": "r²SCAN+U", "starting_structure": "one between the relaxed LuVO3 and YVO3, both begun in the structure of LuVO3, which is a calculated one from the Materials Project"}, "values": {"band_gap_eV": 2.43, "mixing_energy_meV_per_atom": 1.5, "interaction_parameter_eV_per_shared_site": 0.029, "formation_energy_eV_per_atom": -3.269, "net_spin_moment_μB_per_atom": 0.4, "mean_sizes_of_spin_moments_in_atomic_spheres_μB": {"V": 1.52}, "density_g_per_cm3": 6.9, "volume_Å3_per_atom": 11.12, "volume_above_vegards_law_percent": 0.0}, "ground_state": {"method": "r²SCAN+U", "program": "dft", "energy_above_hull_meV_per_atom": 1}, "notes_on_the_results": {"notes": ["The cell's spins were started in the ferromagnetic order that was found for LuVO3, but any on Y as they lie in YVO3, with its ions' orbitals filled as in the end members. No other start was tried, so a lower state may exist, and a real alloy's spins may be disordered. The mixing energy is taken from each end member's own lowest state, which for YVO3 is ferromagnetic.", "The structure is the supercell's average, in LuVO3's symmetry, and the atoms lie up to 0.05 Å from its sites. A learned potential took the relaxation's first steps, and DFT finished it.", "The formation energy is relative to hcp Lu (ferromagnetic in r²SCAN, unlike the real metal; the moments lower that metal by about 25 meV per Lu atom), hcp Y (ferromagnetic in r²SCAN, unlike the real metal; the moments lower that metal by about 40 meV per Y atom), V's fitted energy and O₂'s fitted energy."]}, "run_times": {"this_property": ["r²SCAN+U single point, 14 runs (20 atoms): from 8 s (24 k-points, spin-polarised, light settings) to 52 s (180 k-points, spin-polarised) on 4 vCPUs, summing to 6.1 min.", "r²SCAN+U single point, 17 runs (spin-polarised): from 15 s (20 atoms, 54 k-points, light settings) to 63 s (40 atoms, 96 k-points) on 16 vCPUs (AMD EPYC), summing to 8.3 min.", "r²SCAN+U search for the lowest filling of the orbitals, 4 runs (20 atoms, 18 k-points, spin-polarised, light settings): 44 s to 20 min each on 4 vCPUs, summing to 37 min.", "r²SCAN+U relaxation (20 atoms, 90 k-points, spin-polarised, 9 steps): 2.0 min on 4 vCPUs (AMD EPYC 9R45).", "r²SCAN+U relaxation, 2 runs (spin-polarised, 4 steps): 45 s (20 atoms, 192 k-points) and 65 s (40 atoms, 3×3×3 k-mesh) on 16 vCPUs (AMD EPYC).", "r²SCAN+U single point with band energies, 3 runs (20 atoms, 192 k-points, spin-polarised): from 30 s (bands at 7 k-points) to 2.5 min (bands at 74 k-points) on 4 vCPUs, summing to 4.3 min.", "The learned potential PET-OMat, first guess at the structure, which DFT may not use (20 atoms): 9 s on 4 vCPUs (Intel Xeon).", "r²SCAN+U single point, 10 runs (20 atoms): from 9 s (90 k-points, light settings) to 67 s (90 k-points, spin-polarised, light settings) on 4 vCPUs (AMD EPYC), summing to 6.9 min.", "r²SCAN+U single point, 24 runs (spin-polarised): from 17 s (20 atoms, 90 k-points, light settings) to 6.8 min (80 atoms, 48 k-points) on 16 vCPUs, summing to 29 min.", "r²SCAN+U relaxation, 4 runs (spin-polarised): from 31 s (20 atoms, 36 k-points, 8 steps) to 8.3 min (80 atoms, 3×3×3 k-mesh, 6 steps) on 16 vCPUs (AMD EPYC), summing to 11 min.", "r²SCAN+U single point with band energies, 5 runs (spin-polarised): from 15 s (20 atoms, 200 k-points, bands at 24 k-points) to 9.6 min (80 atoms, 48 k-points, bands at 46 k-points) on 16 vCPUs (AMD EPYC), summing to 27 min.", "The learned potential PET-OMat, relaxations of the shaken end members, with the choice of their supercell (80 atoms): 58 s on 4 vCPUs (AMD EPYC).", "icet and the learned potential PET-OMat, search for a special quasirandom structure, and its relaxation to start DFT from (80 atoms): 85 s on 4 vCPUs (AMD EPYC).", "HSE06 single point with band energies (80 atoms, 8 k-points, bands at 3 k-points, spin-polarised): 9.3 min on 32 vCPUs (AMD EPYC).", "Together these used 30 vCPU-hours.", "Its runs, timed or not, include those on its pure end members."]}}